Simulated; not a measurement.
{"molecule": "RhCp(C2Me2)", "what": "The cross section and rate for the ionisation of (2-butyne)(cyclopentadienyl)rhodium by electrons, with its polarisability, in the gas", "formula": "C9H11Rh", "ligands": {"Cp": "cyclopentadienyl", "C2Me2": "2-butyne"}, "about": "Each species is calculated as one molecule in vacuum, in its lowest form found. Molecules are chosen to fill series, and some have never been made.", "series": ["The ions of MCp(C2Me2), in the gas", "The ions of RhCpL (L neutral), in the gas"], "method": {"structure": "The lowest form found of the neutral, a singlet, from starts that the learned potential OrbMol-v2 proposed. It was relaxed in ωB97X-D3(BJ), in PySCF.", "cross_section": "The binary-encounter-Bethe (BEB) model of Kim and Rudd (Phys. Rev. A 50, 3954), a formula with no fitted constant, on the binding and kinetic energies of Hartree–Fock orbitals from PySCF 2.15.1. Those are in def2-TZVP. The level with the largest share (73%) of the orbital that ωB97X-D3(BJ)'s ion lacks is moved to ωB97M-V's vertical ionisation energy, as is any that lies above that, and the others keep Hartree–Fock's energies, which are often too deep. The rates depend strongly on those levels, so they're rougher than the peak. It's the total over all the ions that a collision gives, but leaves out excitation followed by autoionisation. Orbitals of like energies are listed together. Atoms beyond Ne have that basis uncontracted, and SBKJC core potentials, after Huo and Kim (Chem. Phys. Lett. 319, 576). Ionisation from those cores is left out.", "on_G₀W₀'s_levels": "The same sum, on ωB97X-D3(BJ)'s orbitals in that basis, with their binding energies from PySCF's G₀W₀ (density-fitted, by analytic continuation), and with no level moved. Each estimates a band of the photoelectron spectrum, without spin–orbit coupling, though beyond about 20 eV a real band often breaks up into satellites. Levels that DFT puts deeper than 40 eV only keep DFT's energies, and are marked so. A level's make-up is Löwdin's, in the free atoms' orbitals.", "dipole_and_polarisability": "ωB97M-V without its VV10 term, in PySCF, with all electrons in x2c-TZVPPall and diffuse functions. The polarisability is the electronic part alone, from the dipole in small static fields."}, "checks_against_measurements": ["On 1 measured peak cross section of a transition metal's compound, BEB on Hartree–Fock's levels is off by 0.30 Å² (2.0%), but that is too few to judge. BEB on G₀W₀'s levels is off by 9.7%.", "The rates, and the cross sections away from the peak, aren't checked.", "On 23 measured first photoelectron bands of transition metals' compounds (mostly closed shells), G₀W₀ is off by a mean of 0.25 eV (2.6%) and at most 0.7 eV, which passes the limit of 5% that was set beforehand. Their deeper levels aren't checked.", "On 16 measured polarisabilities (of hydrides, halides, three metallocenes and OsO4), ωB97M-V is off by a mean of 0.31 Å³ (3.6%), which passes the limit of 6% that was set beforehand, as do its trends. It had no case like this one, so this counts as unchecked."], "vertical_ionisation_energy_eV": {"ωB97M-V": 7.69, "PBE0-D3(BJ)": 7.49, "r²SCAN-D4": 7.41, "B2GP-PLYP-D3(BJ)": 7.68}, "Hartree–Fock_orbitals_[binding_eV,kinetic_eV,electrons]": [[8.1, 34.8, 2], [8.9, 29.1, 2], [9.3, 43.3, 2, "moved to the ionisation energy"], [10.7, 72.2, 2], [11.0, 71.1, 2], [11.1, 40.2, 2], [11.7, 49.3, 2], [11.9, 59.3, 2], [14.5, 30.1, 2], [14.6, 35.9, 4], [15.0, 26.4, 4], [15.2, 33.0, 2], [15.5, 26.3, 2], [15.7, 34.0, 2], [15.9, 29.0, 2], [16.3, 36.0, 2], [17.8, 37.9, 2], [19.6, 27.2, 2], [20.4, 35.9, 4], [24.5, 40.2, 2], [26.5, 39.7, 6], [28.7, 41.3, 2], [32.2, 38.4, 2], [64.4, 65.0, 6], [102.0, 43.4, 2], [305.7, 435.9, 18]], "BEB_cross_section_Å²": {"8 eV": 0.0596, "10 eV": 1.06, "12 eV": 2.46, "15 eV": 4.99, "20 eV": 10.4, "30 eV": 18.3, "50 eV": 24.8, "70 eV": 26.2, "100 eV": 25.6, "200 eV": 20.4, "500 eV": 12.0, "1000 eV": 7.32}, "its_peak": {"eV": 74, "Å²": 26.3}, "BEB_rate_coefficient_for_Maxwellian_electrons_m³_per_s": {"kT = 2 eV": {"value": 1.3e-15, "with_the_methods'_highest_and_lowest_ionisation_energies": [1.3e-15, 1.4e-15]}, "kT = 3 eV": {"value": 7.9e-15, "with_the_methods'_highest_and_lowest_ionisation_energies": [7.9e-15, 8.3e-15]}, "kT = 5 eV": {"value": 4.2e-14, "with_the_methods'_highest_and_lowest_ionisation_energies": [4.2e-14, 4.3e-14]}, "kT = 10 eV": {"value": 1.9e-13, "with_the_methods'_highest_and_lowest_ionisation_energies": [1.9e-13, 2e-13]}}, "on_G₀W₀'s_levels": {"G₀W₀_levels_[binding_eV,kinetic_eV,electrons,make-up]": [[7.8, 49.8, 2, "43% Rh 4d, 34% C 2p"], [7.9, 38.4, 2, "84% C 2p"], [8.1, 64.6, 2, "73% Rh 4d, 23% C 2p"], [8.3, 66.5, 2, "83% Rh 4d"], [8.7, 41.2, 2, "71% C 2p, 23% Rh 4d"], [9.9, 51.8, 2, "52% C 2p, 36% Rh 4d"], [10.7, 50.1, 2, "50% C 2p, 43% Rh 4d"], [10.8, 43.3, 2, "56% C 2p, 34% Rh 4d"], [13.2, 29.2, 2, "88% C 2p"], [13.2, 37.2, 4, "77% C 2p"], [13.8, 34.6, 2, "66% C 2p, 27% H 1s"], [14.1, 27.1, 4, "62% C 2p, 35% H 1s"], [14.2, 35.1, 2, "67% C 2p, 26% H 1s"], [14.4, 26.9, 2, "66% C 2p, 25% H 1s"], [14.6, 31.9, 4, "71% C 2p"], [15.9, 39.0, 2, "53% C 2p, 22% C 2s"], [17.6, 27.3, 2, "53% C 2p, 29% H 1s"], [18.0, 36.8, 4, "48% C 2p, 25% C 2s"], [21.3, 41.3, 2, "37% C 2s, 35% C 2p"], [22.6, 42.3, 4, "55% C 2s, 29% C 2p"], [23.1, 37.4, 2, "54% C 2s, 26% H 1s"], [24.4, 42.0, 2, "73% C 2s"], [27.1, 39.0, 2, "61% C 2s, 25% C 2p"], [56.0, 65.6, 4, "99% Rh 4p", "DFT's"], [57.2, 64.7, 2, "97% Rh 4p", "DFT's"], [89.8, 43.9, 2, "95% Rh 4s", "DFT's"], [279.8, 435.5, 18, "99% C 1s", "DFT's"]], "BEB_cross_section_Å²": {"8 eV": 0.0542, "10 eV": 1.53, "12 eV": 3.52, "15 eV": 6.92, "20 eV": 13.5, "30 eV": 22.5, "50 eV": 29.5, "70 eV": 30.7, "100 eV": 29.7, "200 eV": 23.4, "500 eV": 13.7, "1000 eV": 8.32}, "its_peak": {"eV": 71, "Å²": 30.8}, "BEB_rate_coefficient_for_Maxwellian_electrons_m³_per_s": {"kT = 2 eV": 1.8e-15, "kT = 3 eV": 1.1e-14, "kT = 5 eV": 5.5e-14, "kT = 10 eV": 2.4e-13}, "agreement": "Its first level, at 7.81 eV, is 1% above ωB97M-V's vertical ionisation energy. Its peak is 17% above that on Hartree–Fock's levels, and its rate at kT = 3 eV is 36% above theirs."}, "in_ωB97M-V": {"dipole_moment_D": 0.19, "mean_polarisability_Å³": 20.7}, "atoms_in_ωB97X-D3(BJ)_Å": "Rh 0.000 0.000 0.000; C -1.523 1.080 -1.243; C -1.756 -0.346 -1.218; C -0.679 -1.004 -1.886; C 0.288 -0.009 -2.168; C -0.254 1.286 -1.808; H -2.190 1.842 -0.842; H -2.649 -0.829 -0.823; H -0.585 -2.074 -2.064; H 1.263 -0.174 -2.627; H 0.253 2.241 -1.934; C 0.791 1.479 2.824; C 0.633 0.444 1.767; C 0.882 -0.830 1.498; C 1.482 -2.063 2.074; H 1.366 2.333 2.434; H -0.195 1.869 3.119; H 1.300 1.090 3.722; H 0.729 -2.865 2.112; H 1.880 -1.903 3.089; H 2.297 -2.424 1.427", "run_times": ["ωB97X-D3(BJ) relaxations of a neutral species, with its vibrations, and its single points in four functionals and with spin–orbit coupling, and its ions at that structure, its Hartree–Fock orbitals and its dipole in small fields, in PySCF (21 atoms): 1,083 s on 16 vCPUs (AMD EPYC).", "ωB97X-D3(BJ) single points of a neutral and its cation, with the neutral's Hartree–Fock orbitals and G0W0 levels, in PySCF (21 atoms): 147 s on 16 vCPUs (AMD EPYC)."]}